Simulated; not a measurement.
{"formula": "Zn4SeS3", "space_group": "R3m", "property": "point defect", "of": {"defect": "Al on Zn's site", "site": ["Zn", "3a", 0, 0, 0]}, "method": {"name": "HSE06 supercell at one k-point, with the atoms held where r²SCAN left them after a search in PBEsol, and corrected for its size", "program": "VASP 6.6.1, with our DFT code for the band gap and the permittivities, and pydefect 0.10.1 for the correction", "known_error": "Twenty donors' levels were 0.13 eV from measured ones on average, but the eight deeper than 0.1 eV were 0.3 off and the worst 1.2."}, "notes": ["Only the nearest neighbours are listed, so longer bonds may be left out.", "The remaining notes are on the crystal's structure and ground state.", "The gap in r²SCAN is typically 20 to 30% too narrow, by our tests."], "caution": "Some of these results are doubtful; see the notes after them.", "structure": {"cell": {"a": 3.859, "c": 37.837}, "sites": [["Zn", "3a", 0, 0, 0], ["Zn", "3a", 0, 0, 0.2445], ["Zn", "3a", 0, 0, 0.4963], ["Zn", "3a", 0, 0, 0.748], ["Se", "3a", 0, 0, 0.3092], ["S", "3a", 0, 0, 0.0615], ["S", "3a", 0, 0, 0.558], ["S", "3a", 0, 0, 0.8097]], "relaxed_in": "r²SCAN", "starting_structure": "a calculated one from the Alexandria database"}, "values": {"host_band_gap_eV": 2.72, "stable_charges": [1, 0], "transition_levels": [{"charges": "+1/0", "above_valence_band_eV": 2.69, "below_conduction_band_eV": 0.03, "kind": "shallow donor"}]}, "ground_state": {"method": "r²SCAN", "program": "our DFT code", "energy_above_hull_meV_per_atom": 10, "magnetic_order": "none"}, "notes_on_the_results": {"notes": ["Charges from +1 to −1 were calculated, in a supercell of 56 atoms whose images lie 10.2 Å apart. There, at one mean-value k-point, away from Γ, VASP relaxed twelve defect structures with PBEsol, and then, with r²SCAN, the best at each charge that the defect held. A relaxation stops, often at its first step in the second functional, once it is predicted to gain under 4 meV more in the first or 8 meV in the second, and that gain is counted. One that runs out of steps may have up to 50 meV left. The size correction (after Kumagai and Oba) uses a static permittivity of 8.8. Of three sites it is on the one that is lowest at a charge of +1, by 0.04 and 0.05 eV in PBEsol. Its other charges were started only there, and on another site its levels may differ. Of the four sites that Zn has, only three were calculated.", "VASP then ran HSE06 on two of the defect's structures and on the perfect cell, with the atoms held. Those are the states that were stable in r²SCAN or might become so, and the hybrid hasn't tested any other charge. The valence-band top is the perfect cell's highest level, moved by r²SCAN's step from its k-point to the true top, and the gap of 2.7 eV is HSE06's by our DFT code.", "As the Fermi level rises through the gap, the defect's charge goes from +1 to 0. (+1/0) is shallow: no deeper state of its electron was found, and a hydrogen-like model with a calculated band mass of 0.19 free-electron masses binds it by roughly 0.033 eV. No negative state was found to be stable in the gap.", "Counting from the valence-band top, the study from r²SCAN's energies, in the same gap, has (+1/0) shallow, about 0.033 eV from the conduction-band bottom by a hydrogen-like model.", "At a charge of +1, it has 1 S at 2.27 Å and 3 Se at 2.36 Å, where Zn had 1 S at 2.33 Å and 3 Se at 2.41 Å.", "In HSE06 some of the charge is in a band at a charge of 0, so that state is left out.", "These further numbers aren't settled. A state at a charge of 0 isn't counted, since some of the charge is in a band. If it is counted, then by HSE06's own states, at +1 and 0, (+1/0) lies 0.73 eV inside the conduction band. The energy of so spread an electron depends on the cell. At its one k-point, the perfect crystal's lowest empty level lies 1.07 eV above the conduction-band bottom, and the electron gains up to 0.11 eV by exchange with itself.", "A shallow level's depth isn't the hybrid's own, since the model takes its mass and permittivity from the study in r²SCAN. HSE06 often makes so wide a gap too narrow, by a few tenths of an eV or, in the widest, by over 2 eV, so levels may lie further from one edge or both than is given, and one just inside the true gap may be missed."]}, "run_times": {"this_property": ["Our DFT code, r²SCAN single point (8 atoms, 100 k-points): 6 s on 4 vCPUs (AMD EPYC).", "Our DFT code, HSE06 single point (8 atoms, 100 k-points): 10 min on 16 vCPUs (AMD EPYC).", "Our DFT code, r²SCAN single point with band energies (8 atoms, 128 k-points, bands at 4 k-points): 7 s on 4 vCPUs (Intel Xeon 6975P-C).", "Our DFT code, r²SCAN DFPT Γ-point phonons, permittivity and Born charges with their ground state (8 atoms, 98 k-points, 392-point k-mesh for the density and further k-points of its own for the field's response): 34 s on 16 vCPUs (AMD EPYC).", "pydefect, finite-size charge corrections, 13 runs: 2 to 3 s each on 4 vCPUs, summing to 36 s.", "Its runs, timed or not, include those on the perfect crystal, and the semilocal search for the defect's structures."]}}